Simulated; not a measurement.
{"material": "Hf0.5Zr0.5O2, as a (001) film at -3% biaxial strain", "wanted": "its permittivity, stiffness and piezoelectric constants", "series": ["Hf0.5Zr0.5O2, in a cell of 32 formula units, as a (001) film: the strain changes", "Fluorite oxides, in a cell of 32 formula units, as a (001) film at -3% strain: the host changes", "Hf0.5Zr0.5O2, in a cell of 32 formula units, as a film at -3% strain: the film's plane changes"], "method": "Plane-wave PAW DFT in our DFT code, at 0 K, in a neutral periodic cell of 32 formula units, Hf16Zr16O64, with a smooth cutoff centred at 570 eV (510 in HSE06). Structures were searched with the learned potential PET-MAD, and relaxed on the forces of r²SCAN+rVV10. The cations are in one fixed quasi-random arrangement. The film is a bulk cell with no surfaces, whose plane is held at this strain from the same composition's stress-free polar phase (positive is tensile). It can stretch and shear out of that plane. The other phases are clamped to that plane, each in the lowest of the orientations that fit it best. One that wasn't found may last in an orientation that fits less well. Values in r²SCAN, PBEsol and LDA are each relaxed again in that functional, on its own lattice. Gaps are between the last filled and the first empty level on four k-points that include Γ, after a search for lower electronic states, and HSE06's are on the r²SCAN+rVV10 structures. Optical permittivities and Born charges are by perturbation theory, on k-points that our DFT code refines. The ions' harmonic response, the stiffness and the Berry phases are by finite differences on the k-point (¼, ¼, ¼).", "definitions": "Permittivities are relative and at fixed strain, stiffnesses are at fixed field, and piezoelectric constants are the proper ones. All are those of one domain, with no part from moving walls, hopping defects or a change of phase. Axes 1, 2 and 3 are x, y and z, which lie along or near each cell's a, b and c. In the polar phase a is the long axis, and c points along the polarisation as counted from the fluorite structure. The tetragonal phase has a cell like the fluorite's, and its fourfold axis is that of its largest shift, which is usually a. d33f is along the normal of the film, with the plane across it clamped. A mean is a third of the trace. Stiffnesses are the slopes of the stress in the strained state, and C13 is that of σ3. The effective polar frequency is that at which one vibration with all the Born charges' strength would give the ions' part of the permittivity. The shifts are means along axis 3, for a field or a strain along it, and linearity is tested only there. Coordinations are Hoppe's effective ones.", "known_errors": ["Mean errors of r²SCAN+rVV10 against measurements at room temperature, with marks that were set beforehand: monoclinic and polar fluorites' static permittivity, 17% on 4 values (mark 25%); bulk yttria-stabilised zirconia's static permittivity, 21% on 4 values (mark 20%) and 44% on 1 change with doping, which misses; doped tetragonal and cubic films' static permittivity, 41% on 6 values (mark 25%), which misses; yttria-stabilised zirconia's optical permittivity, 9% on 1 value (mark 10%).", "For HfO2 and its alloys alone, the sizes were off by these amounts: static permittivity −31 to +145% (8 values).", "For ZrO2 and its alloys alone, the sizes were off by these amounts: static permittivity −11 to +27% (6 values); optical permittivity +9% (1 value).", "Laboratories differ by up to about half on these permittivities. Stiffnesses, piezoelectric constants, strained films and uncompensated vacancies weren't checked against measurements.", "Against denser k-meshes, in one or two doped cells, the semilocal permittivities, stiffnesses and e33 moved by 0.2% at most, and the shears' e by under 2%, but the one k-point splits tetragonal HfO2's two equal principal values by up to 6%.", "In 16 polar cells VASP, along our DFT code's patterns of shifts, differed on average by 2.9% in the ions' part of ε33, 3.7% in e33 and 0.6% in C33.", "In 3 doped hafnias, the standard deviation between two or three quasi-random arrangements was 0 to 2% in the monoclinic phase's mean static permittivity, 1 to 5% in the polar one's, 18 to 39% in the tetragonal one's and 7 to 43% in e33.", "In 5 doped zirconias, the standard deviation between two or three quasi-random arrangements was 0 to 1% in the monoclinic phase's mean static permittivity, 1 to 10% in the polar one's, 2 to 7% in the tetragonal one's and 3 to 32% in e33."], "doubts": ["Some of these results are doubtful; see the notes after them."], "phases": {"polar orthorhombic (Pca2₁)": {"mean_static_permittivity": {"r²SCAN+rVV10": 20.8, "r²SCAN": 21.3, "PBEsol": 22.0, "LDA": 21.0}, "static_permittivity_normal_to_the_film": {"r²SCAN+rVV10": 22.8, "r²SCAN": 23.2, "PBEsol": 23.5, "LDA": 22.3}, "static_permittivity_11_22_33": {"r²SCAN+rVV10": [18.2, 21.5, 22.8], "r²SCAN": [18.6, 22.1, 23.2], "PBEsol": [19.3, 23.2, 23.5], "LDA": [18.4, 22.2, 22.3]}, "mean_optical_permittivity": {"r²SCAN+rVV10": 4.92, "r²SCAN": 4.9, "PBEsol": 5.35, "LDA": 5.36}, "e33_C_per_m2": {"r²SCAN+rVV10": -0.55, "r²SCAN": -0.34, "PBEsol": -0.47, "LDA": -0.73}, "e31_C_per_m2": {"r²SCAN+rVV10": -0.67, "r²SCAN": -0.75, "PBEsol": -0.63, "LDA": -0.53}, "e32_C_per_m2": {"r²SCAN+rVV10": -1.86, "r²SCAN": -1.79, "PBEsol": -1.77, "LDA": -1.76}, "e15_C_per_m2": {"r²SCAN+rVV10": 0.01, "r²SCAN": 0.0, "PBEsol": 0.03, "LDA": 0.06}, "e24_C_per_m2": {"r²SCAN+rVV10": 0.87, "r²SCAN": 0.88, "PBEsol": 0.92, "LDA": 0.94}, "d33f_pm_per_V": {"r²SCAN+rVV10": -1.26, "r²SCAN": -0.77, "PBEsol": -1.12, "LDA": -1.65}, "C11_C22_C33_GPa": {"r²SCAN+rVV10": [495, 409, 437], "r²SCAN": [485, 411, 439], "PBEsol": [475, 393, 423], "LDA": [503, 410, 442]}, "C23_C13_C12_GPa": {"r²SCAN+rVV10": [165, 155, 228], "r²SCAN": [165, 149, 220], "PBEsol": [162, 153, 221], "LDA": [170, 168, 240]}, "C44_C55_C66_GPa": {"r²SCAN+rVV10": [99, 113, 163], "r²SCAN": [97, 108, 160], "PBEsol": [91, 105, 155], "LDA": [95, 113, 163]}, "gap_eV": {"r²SCAN+rVV10": 4.51, "r²SCAN": 4.52, "PBEsol": 3.94, "LDA": 3.94, "HSE06": 5.65}, "lattice_constants_A": {"r²SCAN+rVV10": [5.093, 4.889, 5.169], "r²SCAN": [5.109, 4.899, 5.182], "PBEsol": [5.085, 4.883, 5.165], "LDA": [5.042, 4.847, 5.127]}, "what_explains_them_in_r²SCAN+rVV10": {"volume_per_cation_site_A3": 32.17, "density_g_per_cm3": 8.612, "by_element": {"Hf": {"coordination": 6.8, "bond_A": 2.109, "bader_charge_e": 2.72, "mean_born_charge_e": 5.25, "shift_against_O_pm_per_MV_per_cm": 0.68, "shift_against_O_pm_per_percent_of_strain": -0.63}, "Zr": {"coordination": 6.8, "bond_A": 2.12, "bader_charge_e": 2.68, "mean_born_charge_e": 5.35, "shift_against_O_pm_per_MV_per_cm": 0.73, "shift_against_O_pm_per_percent_of_strain": -0.67}, "O": {"coordination": 3.4, "bond_A": 2.112, "bader_charge_e": -1.35, "mean_born_charge_e": -2.65}}, "mean_stress_in_the_plane_GPa": -15.9, "anions'_mean_polar_shift_A": 0.311, "effective_polar_frequency_per_cm": 337, "ions'_part_of_the_permittivity_33": {"linear": 17.9, "between fields of ±1 MV/cm": 17.9}, "with_the_ions_clamped": {"e33_C_per_m2": 0.7, "C33_GPa": 460}, "ions'_part_of_e33_C_per_m2": {"linear": -1.25, "between strains of ±0.5%": -1.25}}}, "tetragonal (P4₂/nmc)": {"orientation": "It has its fourfold axis along the film's normal.", "mean_static_permittivity": {"r²SCAN+rVV10": 44.4, "r²SCAN": 52.3, "PBEsol": 46.7, "LDA": 37.4}, "static_permittivity_normal_to_the_film": {"r²SCAN+rVV10": 17.1, "r²SCAN": 17.1, "PBEsol": 18.4, "LDA": 18.7}, "static_permittivity's_principal_values": {"r²SCAN+rVV10": [17.1, 51.1, 64.8], "r²SCAN": [17.1, 60.5, 79.4], "PBEsol": [18.4, 53.2, 68.4], "LDA": [18.7, 42.1, 51.2]}, "mean_optical_permittivity": {"r²SCAN+rVV10": 4.93, "r²SCAN": 4.9, "PBEsol": 5.38, "LDA": 5.41}, "gap_eV": {"r²SCAN+rVV10": 4.79, "r²SCAN": 4.8, "PBEsol": 4.18, "LDA": 4.13, "HSE06": 5.92}, "lattice_constants_A": {"r²SCAN+rVV10": [5.093, 4.889, 5.235], "r²SCAN": [5.109, 4.899, 5.259], "PBEsol": [5.085, 4.883, 5.218], "LDA": [5.042, 4.847, 5.151]}, "share_of_Hf_and_Zr_with_eight_bonds_of_those_that_vacancies_allow": {"r²SCAN+rVV10": 1.0, "r²SCAN": 1.0, "PBEsol": 1.0, "LDA": 1.0}, "what_explains_them_in_r²SCAN+rVV10": {"volume_per_cation_site_A3": 32.59, "density_g_per_cm3": 8.503, "by_element": {"Hf": {"coordination": 6.5, "bond_A": 2.123, "bader_charge_e": 2.73, "mean_born_charge_e": 5.32, "shift_against_O_pm_per_MV_per_cm": 0.47}, "Zr": {"coordination": 6.6, "bond_A": 2.136, "bader_charge_e": 2.69, "mean_born_charge_e": 5.41, "shift_against_O_pm_per_MV_per_cm": 0.43}, "O": {"coordination": 3.3, "bond_A": 2.13, "bader_charge_e": -1.36, "mean_born_charge_e": -2.68}}, "mean_stress_in_the_plane_GPa": -9.1, "anions'_mean_tetragonal_shift_along_a_b_c_A": [0.01, 0.0, 0.27], "effective_polar_frequency_per_cm": 213, "ions'_part_of_the_permittivity_33": {"linear": 12.5, "between fields of ±1 MV/cm": 12.5}}}, "monoclinic (P2₁/c)": {"orientation": "It has its long axis (when stress-free) along the film's normal and its twofold axis in the film's plane.", "mean_static_permittivity": {"r²SCAN+rVV10": 17.4, "r²SCAN": 17.7, "PBEsol": 18.2, "LDA": 17.4}, "static_permittivity_normal_to_the_film": {"r²SCAN+rVV10": 15.0, "r²SCAN": 15.2, "PBEsol": 15.5, "LDA": 14.9}, "static_permittivity's_principal_values": {"r²SCAN+rVV10": [14.7, 18.1, 19.2], "r²SCAN": [14.9, 18.6, 19.6], "PBEsol": [15.3, 19.0, 20.3], "LDA": [14.7, 18.1, 19.4]}, "mean_optical_permittivity": {"r²SCAN+rVV10": 4.78, "r²SCAN": 4.74, "PBEsol": 5.18, "LDA": 5.2}, "gap_eV": {"r²SCAN+rVV10": 4.36, "r²SCAN": 4.32, "PBEsol": 3.71, "LDA": 3.7, "HSE06": 5.46}, "lattice_constants_A": {"r²SCAN+rVV10": [5.093, 4.889, 5.391], "r²SCAN": [5.109, 4.899, 5.427], "PBEsol": [5.085, 4.883, 5.403], "LDA": [5.042, 4.847, 5.352]}, "what_explains_them_in_r²SCAN+rVV10": {"angles_deg": [97.6, 90.0, 90.0], "volume_per_cation_site_A3": 33.26, "density_g_per_cm3": 8.331, "by_element": {"Hf": {"coordination": 6.6, "bond_A": 2.101, "bader_charge_e": 2.71, "mean_born_charge_e": 5.2, "shift_against_O_pm_per_MV_per_cm": 0.4}, "Zr": {"coordination": 6.6, "bond_A": 2.112, "bader_charge_e": 2.67, "mean_born_charge_e": 5.28, "shift_against_O_pm_per_MV_per_cm": 0.42}, "O": {"coordination": 3.4, "bond_A": 2.106, "bader_charge_e": -1.35, "mean_born_charge_e": -2.62}}, "mean_stress_in_the_plane_GPa": -14.7, "effective_polar_frequency_per_cm": 374, "ions'_part_of_the_permittivity_33": {"linear": 10.4, "between fields of ±1 MV/cm": 10.5}}}}, "changes": {"from": "Hf0.5Zr0.5O2, as a (001) film at 0% biaxial strain", "the polar phase's static permittivity normal to the film": {"r²SCAN+rVV10": -1.0, "r²SCAN": -1.4, "PBEsol": -1.1, "LDA": -0.7, "methods_agree_on_the_sign": "yes"}, "the polar phase's e33, in C/m²": {"r²SCAN+rVV10": 0.97, "r²SCAN": 1.04, "PBEsol": 0.97, "LDA": 0.88, "methods_agree_on_the_sign": "yes"}, "the polar phase's d33 with its plane clamped, in pm/V": {"r²SCAN+rVV10": 2.62, "r²SCAN": 2.72, "PBEsol": 2.71, "LDA": 2.51, "methods_agree_on_the_sign": "yes"}, "the monoclinic phase's static permittivity normal to the film, with its long axis (when stress-free) along the film's normal and its twofold axis in the film's plane": {"r²SCAN+rVV10": -0.4, "r²SCAN": -0.6, "PBEsol": -0.6, "LDA": -0.3, "methods_agree_on_the_sign": "yes"}}, "r²SCAN+rVV10_structure_of_the_polar_phase": {"cell_A": [[10.186, 0.0, 0.0], [0.0, 9.777, 0.0], [-0.007, 0.01, 10.337]], "fractional_positions": {"Hf": "0.9834 0.9895 0.9999; 0.9833 0.9891 0.5000; 0.0172 0.7608 0.2506; 0.9833 0.4895 0.4994; 0.0167 0.2603 0.7496; 0.7331 0.7596 0.5000; 0.7333 0.2604 0.5002; 0.5168 0.7600 0.7496; 0.5165 0.7600 0.2499; 0.4830 0.4897 0.9996; 0.4832 0.4899 0.4998; 0.5166 0.2609 0.7498; 0.2669 0.9890 0.2498; 0.2333 0.7608 0.0003; 0.2334 0.7602 0.4996; 0.2333 0.2598 0.9993", "Zr": "0.0164 0.7600 0.7497; 0.9847 0.4901 0.0003; 0.0169 0.2591 0.2498; 0.7665 0.9907 0.7497; 0.7667 0.9895 0.2510; 0.7332 0.7598 0.0004; 0.7661 0.4900 0.7495; 0.7664 0.4904 0.2506; 0.7341 0.2604 0.0000; 0.4833 0.9899 0.0001; 0.4840 0.9895 0.5004; 0.5160 0.2601 0.2501; 0.2663 0.9900 0.7502; 0.2667 0.4905 0.7499; 0.2665 0.4909 0.2497; 0.2331 0.2596 0.5002", "O": "0.8708 0.8522 0.8754; 0.8794 0.8512 0.6239; 0.8715 0.8497 0.3757; 0.8808 0.8511 0.1256; 0.9376 0.5855 0.8145; 0.8142 0.5856 0.5632; 0.9383 0.5857 0.3147; 0.8133 0.5852 0.0639; 0.8712 0.3509 0.8739; 0.8797 0.3504 0.6243; 0.8704 0.3510 0.3759; 0.8800 0.3516 0.1251; 0.9377 0.0862 0.8156; 0.8133 0.0854 0.5628; 0.9382 0.0845 0.3163; 0.8136 0.0850 0.0649; 0.6197 0.8981 0.8744; 0.6299 0.8966 0.6250; 0.6205 0.8969 0.3754; 0.6290 0.8978 0.1259; 0.6871 0.6649 0.8142; 0.5641 0.6627 0.5660; 0.6872 0.6650 0.3156; 0.5628 0.6631 0.0668; 0.6196 0.3987 0.8750; 0.6291 0.3979 0.6245; 0.6205 0.3984 0.3763; 0.6291 0.3991 0.1247; 0.6868 0.1653 0.8136; 0.5634 0.1640 0.5661; 0.6877 0.1644 0.3164; 0.5637 0.1639 0.0649; 0.3706 0.8500 0.8750; 0.3794 0.8494 0.6249; 0.3704 0.8504 0.3744; 0.3786 0.8502 0.1256; 0.4380 0.5858 0.8153; 0.3138 0.5857 0.5634; 0.4382 0.5858 0.3155; 0.3134 0.5861 0.0630; 0.3710 0.3505 0.8750; 0.3804 0.3514 0.6248; 0.3706 0.3519 0.3751; 0.3797 0.3515 0.1235; 0.4373 0.0859 0.8137; 0.3130 0.0847 0.5639; 0.4374 0.0842 0.3135; 0.3127 0.0858 0.0655; 0.1205 0.8986 0.8763; 0.1296 0.8979 0.6240; 0.1210 0.8991 0.3752; 0.1295 0.8991 0.1254; 0.1872 0.6643 0.8171; 0.0645 0.6631 0.5640; 0.1876 0.6655 0.3152; 0.0640 0.6644 0.0673; 0.1206 0.3974 0.8746; 0.1284 0.3985 0.6248; 0.1201 0.3987 0.3750; 0.1310 0.3970 0.1242; 0.1873 0.1650 0.8148; 0.0630 0.1625 0.5668; 0.1879 0.1635 0.3141; 0.0633 0.1638 0.0630"}}, "notes_on_the_results": {"doubts": ["The methods disagree widely on the polar phase's e33, in C/m²: from -0.73 to -0.34."]}, "run_times": ["one phase's search with PET-MAD, and its r²SCAN+rVV10 relaxations in our DFT code, 3 runs (96 atoms): 60 to 85 s each on 4 vCPUs (AMD EPYC).", "one phase's r²SCAN+rVV10 relaxations in our DFT code as a clamped film, with starts and steps from PET-MAD, 3 runs (96 atoms): 69 to 336 s each on 4 vCPUs (AMD EPYC).", "r²SCAN+rVV10 relaxations and responses to fields and strains, for 3 phases, in our DFT code (96 atoms): 4,139 s on 8 vCPUs (AMD EPYC).", "the phases relaxed again in r²SCAN, in our DFT code, with steps from PET-MAD (96 atoms): 243 s on 4 vCPUs (AMD EPYC).", "r²SCAN relaxations and responses to fields and strains, for 3 phases, in our DFT code (96 atoms): 2,558 s on 8 vCPUs (AMD EPYC).", "the phases relaxed again in PBEsol, in our DFT code, with steps from PET-MAD (96 atoms): 164 s on 4 vCPUs (AMD EPYC).", "PBEsol relaxations and responses to fields and strains, for 3 phases, in our DFT code (96 atoms): 1,750 s on 8 vCPUs (AMD EPYC).", "the phases relaxed again in LDA, in our DFT code, with steps from PET-MAD (96 atoms): 211 s on 4 vCPUs (AMD EPYC).", "LDA relaxations and responses to fields and strains, for 3 phases, in our DFT code (96 atoms): 1,663 s on 8 vCPUs (AMD EPYC).", "HSE06 single points in our DFT code, with a search for lower electronic states (96 atoms): 35 s on one H200."]}